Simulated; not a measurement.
{"formula": "Cu2HgSnSe2S2", "space_group": "C2", "property": "a calculation that gave no result", "of": {"calculation": "a core-hole calculation", "settings": {"element": "S", "functional": "hse06"}}, "method": {"name": "a core-hole calculation in HSE06, for the crystal as relaxed in r²SCAN", "program": "dft"}, "notes": ["The remaining notes are on the crystal's structure and ground state.", "r²SCAN puts Cu's and Ag's filled d levels too high, so such a compound's gap is typically 0.6 to 1.1 eV too narrow, and can close."], "structure": {"cell": {"a": 12.547, "b": 5.716, "c": 5.73, "beta": 116.69}, "sites": [["Cu", "4c", 0.2502, 0, 0.2793], ["Hg", "2a", 0, 0.4961, 0], ["Sn", "2b", 0, 0.0124, 0.5], ["Se", "4c", 0.1445, 0.7621, 0.8853], ["S", "4c", 0.1389, 0.2444, 0.3974]], "relaxed_in": "r²SCAN", "starting_structure": "a calculated one from the Open Quantum Materials Database"}, "ground_state": {"method": "r²SCAN", "program": "dft", "energy_above_hull_meV_per_atom": 20, "magnetic_order": "none"}, "notes_on_the_results": {"notes": ["The DFT code gave no binding energy for this hole."]}, "run_times": {"this_calculation": ["HSE06 single point (8 atoms, 162 k-points): 61 s on 16 vCPUs (Intel Xeon).", "HSE06 ΔSCF core-level binding energy from a ground state and a spin-polarised core-hole run (48 atoms, 3×3×3 k-mesh): 2.1 h on 32 vCPUs (Intel Xeon).", "Together these used 68 vCPU-hours."]}}